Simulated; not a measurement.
{"material": "amorphous SiO₂/largely crystalline HfO₂ with an oxide layer of 75% La and 25% Li", "family": "dipole layers between amorphous silica and largely crystalline hafnia", "design": {"dopant": "La", "codopant": "Li", "share": 25}, "added_cations_1e14_per_cm2": {"La": 5.44, "Li": 1.81}, "method": "Learned potentials made this structure. NEP89 quenched the two films, and PET-MAD relaxed them, and then, with every mass set to 25 u, melted the middle of the stack at 5000 K, held it at 3200 K for 4.5 ps, cooled it to 1400 K in 9 ps and then to 100 K, and relaxed it. r²SCAN at 500 eV (PAW, Γ point, dipole correction) then relaxed it for up to 12 steps, towards 0.12 eV/Å. Atoms tagged 0 stayed where the potentials put them, and those tagged 2 moved as one body. The undoped stacks' and crystalline oxides' values were calculated beforehand in the DFT code, with the same PAW files. A threshold shift is the vacuum step of a blank, which is the same stack with a layer of HfO₂, less this stack's.", "check_against_measurements": "This method missed its check: for six elements, differences between mean shifts were 0.32 V off, where 0.25 was allowed and predicting no change gives 0.44. That supports a large change's direction, and not its size. The other quantities are unchecked. No measured shift was compared for Li.", "limits": "There is no silicon channel, gate metal or fixed charge, and the layer was put at the interface by hand. The potentials have no explicit long-range electrostatics. PET-MAD's energies favour large dipoles more than r²SCAN's do, so it probably exaggerates differences between layers. The slab's free faces can set its gap. The melt's height is fixed by an assumed volume for each oxide, which the added thickness mostly repeats.", "note": "This is one small glass. Its step scatters from glass to glass by 0.6 to 1.2 V, depending on the layer, so only the mean of many is a prediction. A state's shares are as the DFT code divides it among the atoms, and another division would give other shares.", "zero_of_the_shifts": "The blank only adds HfO₂ to HfO₂, which should shift nothing, yet its vacuum step lies 0.26 ± 0.05 V from that of the stack with no layer, for an unknown cause. So the zero of these shifts is unsure by about that much, and those from the blank were mostly more negative than the measured ones.", "threshold_shift_of_all_cells_V": {"mean": -0.738, "standard_error": 0.068, "cells": 127, "mean_from_the_stack_with_no_layer": -0.471}, "r2SCAN": {"vacuum_step_hafnia_less_silica_eV": -1.619, "slab_gap_eV": 4.398, "highest_filled_state_shares": {"Si": 0.01, "O": 0.93, "Hf": 0.03, "La": 0.03, "Li": 0.0}, "lowest_empty_state_shares": {"Si": 0.0, "O": 0.39, "Hf": 0.61, "La": 0.0, "Li": 0.0}, "threshold_shift_V": 0.2, "largest_force_left_eV_per_angstrom": 0.668, "dopants": {"La": {"effective_coordination_number": 5.52, "oxygen_bond_angstrom": 2.437, "share_of_its_oxygens_on_Si": 0.64, "share_of_its_oxygens_on_Hf": 0.48}, "Li": {"effective_coordination_number": 3.86, "oxygen_bond_angstrom": 1.929, "share_of_its_oxygens_on_Si": 0.71, "share_of_its_oxygens_on_Hf": 0.71}}, "Si_O_Si_bridges": 40, "oxygens_on_one_Si": 16, "O_O_bonds": 0}, "structure_from_the_learned_potentials": {"cell_angstrom": [10.5, 10.5, 29.0], "elements": "Si O O Si Si Si Si O O Si Si O Si O O O O O O Si O O Si O O O O Si O Si O Si O O O O O O Si O O O Si O Si O Si Si O Si O Si Si O O Si O O O O O O O Si O Si O O O O O O O O O Hf Hf Hf O O O Hf O Hf O Hf O Hf Hf Hf O O O Hf O O Hf Hf O O Hf Hf O O O Hf O O Hf O O Hf O O O O O Hf Hf O O Hf O O Hf O O Hf Hf O O O O O O O O O O O Hf O O O O La La O O O Li O O O La La O O La La Li O", "tags": "000110000011010101110110011001011111011101001111100011011110010010101010121212222212222122112112112121211122111211212122112212222111211211211122111111111111111111", "positions_angstrom": [[0.76, 0.581, 5.932], [4.452, 4.374, 8.098], [8.65, 3.185, 6.821], [4.718, 2.841, 12.189], [0.979, 4.529, 9.361], [4.683, 7.5, 6.632], [5.706, 1.906, 6.025], [0.191, 9.733, 6.639], [2.17, 0.05, 5.28], [8.631, 1.666, 6.232], [6.561, 9.019, 9.866], [2.429, 8.063, 10.191], [9.533, 9.768, 7.782], [2.125, 4.942, 13.567], [4.379, 6.017, 6.019], [1.238, 4.339, 10.932], [1.183, 1.844, 6.858], [0.19, 3.304, 13.084], [7.665, 6.083, 11.987], [9.051, 3.425, 13.282], [5.341, 3.475, 5.76], [5.939, 10.012, 8.759], [6.833, 10.055, 16.316], [3.704, 10.429, 7.535], [3.813, 7.754, 7.988], [4.014, 0.783, 9.979], [9.59, 7.754, 10.985], [9.352, 4.511, 7.425], [2.787, 3.875, 6.122], [1.599, 9.008, 15.405], [4.206, 8.718, 5.641], [7.052, 4.61, 11.598], [10.179, 9.798, 9.278], [6.43, 1.14, 16.238], [8.352, 3.649, 11.828], [5.895, 3.957, 12.586], [7.197, 1.58, 5.482], [5.462, 9.189, 11.077], [4.761, 4.578, 9.701], [9.015, 7.74, 13.611], [8.646, 0.603, 7.475], [6.368, 4.664, 10.106], [1.56, 3.396, 7.069], [2.054, 3.38, 8.614], [2.973, 6.953, 9.198], [2.15, 8.633, 19.799], [9.089, 6.849, 12.277], [0.971, 4.668, 12.511], [3.385, 10.102, 12.285], [7.62, 7.162, 7.78], [9.89, 1.242, 5.239], [4.726, 0.668, 8.565], [4.595, 0.058, 11.351], [4.035, 5.996, 10.005], [8.622, 8.436, 7.777], [9.459, 9.37, 10.678], [6.942, 7.496, 9.308], [4.201, 3.431, 10.723], [3.593, 2.56, 13.307], [9.582, 4.357, 9.021], [0.354, 4.46, 6.79], [10.255, 10.038, 11.917], [4.675, 0.869, 5.305], [4.265, 4.461, 6.474], [7.89, 9.69, 10.546], [3.661, 10.243, 5.91], [1.647, 5.958, 8.85], [8.454, 5.859, 7.196], [10.4, 5.889, 12.436], [5.608, 1.663, 7.642], [0.143, 8.734, 16.108], [6.298, 7.531, 6.893], [2.07, 5.249, 19.902], [6.401, 1.63, 23.759], [7.388, 5.074, 19.697], [4.963, 1.629, 22.233], [5.06, 1.858, 17.694], [10.218, 5.124, 22.229], [6.075, 10.378, 21.946], [8.846, 5.123, 23.697], [3.549, 6.884, 21.753], [10.213, 1.629, 22.23], [0.06, 1.826, 16.128], [4.961, 8.63, 22.238], [3.547, 10.382, 21.75], [7.548, 10.378, 23.331], [8.808, 3.369, 21.745], [3.215, 6.898, 19.648], [7.551, 6.877, 23.331], [7.552, 3.374, 23.329], [1.596, 10.336, 14.468], [3.684, 1.641, 16.339], [3.59, 8.634, 23.711], [0.613, 5.074, 18.39], [6.717, 3.168, 18.119], [8.801, 6.879, 21.746], [3.343, 10.293, 19.683], [8.454, 10.294, 19.637], [1.149, 8.629, 23.758], [9.93, 5.198, 20.112], [2.298, 6.879, 23.335], [8.257, 3.166, 19.701], [6.084, 3.377, 21.938], [9.88, 1.649, 20.052], [1.76, 0.25, 18.536], [3.294, 3.648, 19.671], [0.835, 3.377, 21.938], [6.407, 5.125, 23.758], [0.301, 1.664, 18.118], [9.806, 10.353, 18.115], [4.519, 6.834, 18.032], [2.3, 3.377, 23.332], [2.05, 7.767, 14.445], [4.712, 10.357, 18.246], [0.828, 6.879, 21.945], [4.63, 8.581, 20.104], [0.826, 10.38, 21.944], [8.57, 6.815, 19.59], [2.296, 10.38, 23.335], [8.842, 8.629, 23.701], [7.35, 8.569, 19.971], [5.888, 8.522, 18.461], [3.591, 1.629, 23.707], [3.556, 3.375, 21.749], [6.003, 5.155, 18.176], [6.076, 6.88, 21.947], [1.155, 5.126, 23.758], [10.212, 8.63, 22.231], [4.967, 5.126, 22.234], [9.493, 3.42, 18.078], [4.286, 3.856, 17.894], [9.968, 8.504, 19.921], [8.798, 10.38, 21.744], [4.666, 5.192, 20.1], [4.176, 1.767, 19.806], [6.402, 8.628, 23.761], [1.735, 6.866, 18.074], [7.954, 9.526, 15.324], [1.149, 1.632, 23.759], [7.328, 9.892, 17.874], [0.754, 8.839, 18.249], [1.619, 3.107, 18.666], [3.595, 5.128, 23.703], [8.841, 1.624, 23.704], [5.628, 8.956, 16.314], [2.968, 6.392, 16.066], [8.397, 6.926, 15.764], [2.573, 8.918, 16.696], [5.415, 1.337, 11.986], [9.672, 6.531, 17.844], [3.262, 0.698, 13.683], [7.133, 6.988, 18.022], [8.556, 2.035, 13.946], [6.777, 5.13, 16.311], [1.72, 8.537, 12.166], [9.648, 0.019, 14.198], [7.312, 1.411, 19.84], [1.468, 4.779, 16.492], [8.054, 3.101, 16.09], [2.02, 2.93, 15.109], [3.969, 10.097, 16.493], [8.776, 4.578, 14.409]]}, "structure_after_r2SCAN": {"cell_angstrom": [10.5, 10.5, 29.0], "elements": "Si O O Si Si Si Si O O Si Si O Si O O O O O O Si O O Si O O O O Si O Si O Si O O O O O O Si O O O Si O Si O Si Si O Si O Si Si O O Si O O O O O O O Si O Si O O O O O O O O O Hf Hf Hf O O O Hf O Hf O Hf O Hf Hf Hf O O O Hf O O Hf Hf O O Hf Hf O O O Hf O O Hf O O Hf O O O O O Hf Hf O O Hf O O Hf O O Hf Hf O O O O O O O O O O O Hf O O O O La La O O O Li O O O La La O O La La Li O", "tags": "000110000011010101110110011001011111011101001111100011011110010010101010121212222212222122112112112121211122111211212122112212222111211211211122111111111111111111", "positions_angstrom": [[0.76, 0.581, 5.932], [4.452, 4.374, 8.098], [8.65, 3.185, 6.821], [4.881, 3.002, 12.159], [0.957, 4.531, 9.339], [4.683, 7.5, 6.632], [5.706, 1.906, 6.025], [0.191, 9.733, 6.639], [2.17, 0.05, 5.28], [8.631, 1.666, 6.232], [6.538, 9.03, 9.855], [2.438, 8.133, 10.21], [9.533, 9.768, 7.782], [1.994, 4.756, 13.452], [4.379, 6.017, 6.019], [1.164, 4.245, 10.896], [1.183, 1.844, 6.858], [-0.036, 3.272, 13.022], [7.667, 6.185, 11.712], [8.824, 3.387, 13.067], [5.341, 3.475, 5.76], [5.904, 9.991, 8.738], [5.999, 9.728, 15.704], [3.704, 10.429, 7.535], [3.813, 7.754, 7.988], [4.049, 0.816, 10.008], [9.663, 7.78, 10.834], [9.352, 4.511, 7.425], [2.787, 3.875, 6.122], [1.029, 8.903, 15.096], [4.206, 8.718, 5.641], [7.136, 4.705, 11.343], [10.223, 9.847, 9.24], [5.687, 0.827, 15.606], [8.405, 3.721, 11.514], [6.06, 4.13, 12.464], [7.197, 1.58, 5.482], [5.508, 9.307, 11.123], [4.734, 4.636, 9.67], [8.82, 7.778, 13.38], [8.646, 0.603, 7.475], [6.358, 4.695, 9.922], [1.56, 3.396, 7.069], [2.054, 3.38, 8.614], [2.949, 7.004, 9.222], [1.13, 8.37, 19.301], [9.097, 6.897, 12.087], [0.797, 4.593, 12.421], [3.663, 10.494, 12.554], [7.62, 7.162, 7.78], [9.89, 1.242, 5.239], [4.726, 0.668, 8.565], [4.757, 0.244, 11.407], [4.03, 6.048, 10.002], [8.622, 8.436, 7.777], [9.461, 9.387, 10.592], [6.92, 7.511, 9.3], [4.198, 3.535, 10.759], [4.106, 2.785, 13.557], [9.582, 4.357, 9.021], [0.354, 4.46, 6.79], [10.141, 10.137, 11.837], [4.675, 0.869, 5.305], [4.265, 4.461, 6.474], [7.894, 9.698, 10.464], [3.661, 10.243, 5.91], [1.639, 5.975, 8.887], [8.454, 5.859, 7.196], [10.272, 5.828, 12.383], [5.608, 1.663, 7.642], [-0.492, 8.634, 15.653], [6.298, 7.531, 6.893], [1.039, 4.944, 19.258], [5.273, 1.362, 23.136], [6.338, 4.837, 19.116], [3.835, 1.361, 21.61], [4.459, 1.55, 17.441], [9.09, 4.856, 21.606], [4.947, 10.11, 21.323], [7.718, 4.855, 23.074], [2.421, 6.616, 21.131], [9.085, 1.36, 21.607], [-0.477, 1.456, 15.587], [3.832, 8.362, 21.616], [2.419, 10.114, 21.128], [6.42, 10.109, 22.708], [7.679, 3.101, 21.123], [2.168, 6.624, 19.028], [6.423, 6.609, 22.708], [6.423, 3.106, 22.706], [1.104, 10.26, 14.234], [3.194, 1.253, 15.933], [2.461, 8.366, 23.088], [-0.352, 4.814, 17.707], [5.891, 3.065, 17.36], [7.673, 6.611, 21.124], [2.371, 9.992, 19.064], [7.422, 10.056, 18.991], [0.021, 8.361, 23.135], [8.844, 4.85, 19.46], [1.17, 6.611, 22.713], [7.34, 3.014, 18.964], [4.956, 3.109, 21.315], [8.745, 1.405, 19.445], [0.75, 0.034, 18.074], [2.286, 3.345, 19.058], [-0.294, 3.108, 21.315], [5.278, 4.857, 23.136], [-0.709, 1.424, 17.511], [8.824, 10.107, 17.523], [3.563, 6.544, 17.459], [1.172, 3.108, 22.709], [1.551, 7.78, 14.021], [3.932, 10.078, 17.807], [-0.301, 6.61, 21.322], [3.59, 8.252, 19.489], [-0.303, 10.112, 21.322], [7.561, 6.565, 18.976], [1.168, 10.112, 22.712], [7.713, 8.361, 23.078], [6.309, 8.321, 19.392], [4.904, 8.225, 17.868], [2.463, 1.361, 23.084], [2.428, 3.107, 21.127], [4.997, 4.946, 17.582], [4.948, 6.612, 21.324], [0.026, 4.858, 23.135], [9.084, 8.361, 21.608], [3.839, 4.858, 21.611], [8.544, 3.171, 17.338], [3.408, 3.449, 17.369], [8.91, 8.257, 19.347], [7.669, 10.111, 21.121], [3.608, 4.931, 19.486], [3.254, 1.475, 19.318], [5.273, 8.36, 23.138], [0.73, 6.641, 17.501], [7.133, 9.234, 14.706], [0.02, 1.364, 23.137], [6.454, 9.495, 17.251], [-0.204, 8.598, 17.756], [0.652, 2.782, 18.074], [2.467, 4.86, 23.08], [7.713, 1.356, 23.081], [4.742, 8.696, 15.698], [2.211, 6.082, 15.438], [7.562, 6.769, 15.161], [1.87, 8.719, 16.462], [5.653, 1.553, 11.837], [8.711, 6.319, 17.235], [4.24, 1.056, 14.205], [6.183, 6.708, 17.432], [8.127, 2.01, 13.532], [5.538, 5.081, 15.609], [1.849, 9.159, 12.058], [9.075, -0.114, 13.97], [6.197, 1.193, 18.884], [0.686, 4.467, 16.0], [6.574, 3.124, 15.057], [1.54, 2.487, 14.904], [3.239, 9.87, 16.032], [8.3, 4.54, 14.126]]}, "run_times": ["melt and quench of 2 cells with the learned potential PET-MAD, 64 runs (162 atoms): 2,010 to 5,324 s each on 4 vCPUs (AMD EPYC, Intel Xeon).", "r²SCAN relaxation, 127 runs (162 atoms): 122 to 1,111 s each on 16 vCPUs (AMD EPYC, Intel Xeon).", "HSE06 single point, 4 runs (162 atoms): 418 to 564 s each on 16 vCPUs (AMD EPYC)."]}